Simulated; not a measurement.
{"formula": "Ca5P8", "space_group": "C2/m", "property": "point defect", "of": {"defect": "P vacancy", "site": ["P", "4i", 0.4475, 0, 0.3366]}, "method": {"name": "DD-RSH-CAM supercell at one k-point, with the atoms held where r²SCAN left them after a search in PBEsol, and corrected for its size", "program": "VASP 6.6.1, with our DFT code for the band gap and the permittivities, and pydefect 0.10.1 for the correction", "known_error": "This sort of defect wasn't checked systematically, but donors' levels deeper than 0.1 eV were 0.4 eV from measured ones on average, and anion vacancies' 0.2 eV."}, "notes": ["VASP then ran DD-RSH-CAM on four of the defect's structures and on the perfect cell, with the atoms held. Those are the states that were stable in r²SCAN or might become so, and the hybrid hasn't tested any other charge. The valence-band top is the perfect cell's highest level, moved by r²SCAN's step from its k-point to the true top, and the gap of 2.0 eV is DD-RSH-CAM's by our DFT code. DD-RSH-CAM's share of exact exchange falls from 100% at short range to 12% at long range, which is the inverse of the crystal's electronic permittivity, and is half way between at 0.4 Å.", "A shallow level's depth isn't the hybrid's own, since the model takes its mass and permittivity from the study in r²SCAN.", "The remaining notes are on the crystal's structure and ground state.", "The gap in r²SCAN is typically 20 to 30% too narrow, by our tests."], "values": {"host_band_gap_eV": 1.98, "stable_charges": [1, 0], "transition_levels": [{"charges": "+1/0", "above_valence_band_eV": 1.95, "below_conduction_band_eV": 0.03, "kind": "shallow donor"}]}, "structure": {"cell": {"a": 6.911, "b": 11.901, "c": 7.487, "beta": 108.2}, "sites": [["Ca", "2a", 0, 0, 0], ["Ca", "4g", 0, 0.325, 0], ["Ca", "4h", 0, 0.1654, 0.5], ["P", "4i", 0.2784, 0, 0.7422], ["P", "4i", 0.4475, 0, 0.3366], ["P", "8j", 0.2315, 0.3476, 0.7401]], "relaxed_in": "r²SCAN", "starting_structure": "a calculated one from the Materials Project"}, "ground_state": {"method": "r²SCAN", "program": "our DFT code", "energy_above_hull_meV_per_atom": 0, "magnetic_order": "none"}, "notes_on_the_results": {"notes": ["Charges from +3 to −1 were calculated, in a supercell of 52 atoms whose images lie 10.9 Å apart. There, at one mean-value k-point, away from Γ, VASP relaxed 18 defect structures with PBEsol, and then, with r²SCAN, the best at each charge that the defect held. A relaxation stops, often at its first step in the second functional, once it is predicted to gain under 4 meV more in the first or 8 meV in the second, and that gain is counted. One that runs out of steps may have up to 50 meV left. The size correction (after Kumagai and Oba) uses a static permittivity of 13.9 to 18.7 by axis. Of three sites it is on the one that is lowest at a charge of +1, by 0.01 and 0.31 eV in PBEsol. Its other charges were started only there, and on another site its levels may differ.", "As the Fermi level rises through the gap, the defect's charge goes from +1 to 0. (+1/0) is shallow: no deeper state of its electron was found, and a hydrogen-like model with a calculated band mass of 0.5 free-electron masses binds it by roughly 0.028 eV. No negative state was found to be stable in the gap (though the crossing (+1/−1) lies only 0.08 eV inside the conduction band).", "Counting from the valence-band top, the study from r²SCAN's energies, in HSE06's gap of 1.9 eV, has (+1/0) shallow, about 0.028 eV from the conduction-band bottom by a hydrogen-like model.", "At a charge of +1, one P atom nearby moves 2.0 Å, into the empty site (so that the vacancy is then on that atom's site), and then has 3 P at 2.18 to 2.31 Å.", "In DD-RSH-CAM some of the charge is in a band at a charge of 0, so that state is left out.", "These further numbers aren't settled. A state at a charge of 0 isn't counted, since some of the charge is in a band. If it is counted, then by DD-RSH-CAM's own states, at +2, +1, 0 and −1, (+1/0) lies 0.15 eV inside the conduction band. The energy of so spread an electron depends on the cell. At its one k-point, the perfect crystal's lowest empty level lies 0.47 eV above the conduction-band bottom, and the electron gains up to 0.21 eV by exchange with itself.", "At a charge of +1 the vacancy has moved from the site that is named to a neighbouring one, which may be of another kind. Only the nearest neighbours are listed, so longer bonds may be left out."]}, "run_times": {"this_property": ["Our DFT code, r²SCAN DFPT permittivity and Born charges with their ground state (13 atoms, 84 k-points, further k-points of its own for the field's response): 34 s on 16 vCPUs (Intel Xeon).", "Our DFT code, RPA@r²SCAN dielectric matrix at one q-point with its ground state (13 atoms, 3 k-points, 1,220 empty bands, 150 eV screening cutoff): 42 s on 16 vCPUs (Intel Xeon).", "Our DFT code, DD-RSH-CAM single point (13 atoms, 63 k-points): 2.7 min on 16 vCPUs (Intel Xeon).", "Our DFT code, DD-RSH-CAM's screened stand-in single point with band energies (13 atoms, 63 k-points, bands at 5 k-points): 3.2 min on 16 vCPUs (AMD EPYC).", "Our DFT code, r²SCAN single point (13 atoms, 32 k-points): 10 s on 4 vCPUs (AMD EPYC).", "Our DFT code, HSE06 single point with band energies (13 atoms, 63 k-points, bands at 5 k-points): 3.4 min on 16 vCPUs (AMD EPYC).", "Our DFT code, r²SCAN single point with band energies (13 atoms, 63 k-points, bands at 4 k-points): 10 s on 4 vCPUs (AMD EPYC).", "Our DFT code, r²SCAN DFPT Γ-point phonons, permittivity and Born charges with their ground state (13 atoms, 84 k-points, further k-points of its own for the field's response): 61 s on 16 vCPUs (AMD EPYC).", "pydefect, finite-size charge corrections, 22 runs: 1 to 3 s each on 4 vCPUs (AMD EPYC), summing to 53 s.", "Its runs, timed or not, include those on the perfect crystal, and the semilocal search for the defect's structures."]}}